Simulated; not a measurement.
{"material": "amorphous SiO₂/largely crystalline HfO₂ with an oxide layer of 75% Tl and 25% La", "family": "dipole layers between amorphous silica and largely crystalline hafnia", "design": {"dopant": "Tl", "codopant": "La", "share": 25}, "added_cations_1e14_per_cm2": {"La": 1.81, "Tl": 5.44}, "method": "Learned potentials made this structure. NEP89 quenched the two films, and PET-MAD relaxed them, and then, with every mass set to 25 u, melted the middle of the stack at 5000 K, held it at 3200 K for 4.5 ps, cooled it to 1400 K in 9 ps and then to 100 K, and relaxed it. r²SCAN at 500 eV (PAW, Γ point, dipole correction) then relaxed it for up to 12 steps, towards 0.12 eV/Å. Atoms tagged 0 stayed where the potentials put them, and those tagged 2 moved as one body. The undoped stacks' and crystalline oxides' values were calculated beforehand in the DFT code, with the same PAW files. A threshold shift is the vacuum step of a blank, which is the same stack with a layer of HfO₂, less this stack's.", "check_against_measurements": "This method missed its check: for six elements, differences between mean shifts were 0.32 V off, where 0.25 was allowed and predicting no change gives 0.44. That supports a large change's direction, and not its size. The other quantities are unchecked. No measured shift was compared for Tl.", "limits": "There is no silicon channel, gate metal or fixed charge, and the layer was put at the interface by hand. The potentials have no explicit long-range electrostatics. PET-MAD's energies favour large dipoles more than r²SCAN's do, so it probably exaggerates differences between layers. The slab's free faces can set its gap. The melt's height is fixed by an assumed volume for each oxide, which the added thickness mostly repeats.", "note": "This is one small glass. Its step scatters from glass to glass by 0.6 to 1.2 V, depending on the layer, so only the mean of many is a prediction. A state's shares are as the DFT code divides it among the atoms, and another division would give other shares.", "zero_of_the_shifts": "The blank only adds HfO₂ to HfO₂, which should shift nothing, yet its vacuum step lies 0.26 ± 0.05 V from that of the stack with no layer, for an unknown cause. So the zero of these shifts is unsure by about that much, and those from the blank were mostly more negative than the measured ones.", "threshold_shift_of_all_cells_V": {"mean": -1.09, "standard_error": 0.087, "cells": 125, "mean_from_the_stack_with_no_layer": -0.82}, "r2SCAN": {"vacuum_step_hafnia_less_silica_eV": -0.281, "slab_gap_eV": 3.135, "highest_filled_state_shares": {"O": 0.69, "Si": 0.0, "Hf": 0.04, "Tl": 0.26, "La": 0.01}, "lowest_empty_state_shares": {"O": 0.31, "Si": 0.02, "Hf": 0.02, "Tl": 0.62, "La": 0.03}, "threshold_shift_V": -1.18, "largest_force_left_eV_per_angstrom": 0.067, "dopants": {"La": {"effective_coordination_number": 4.22, "oxygen_bond_angstrom": 2.361, "share_of_its_oxygens_on_Si": 0.3, "share_of_its_oxygens_on_Hf": 0.7}, "Tl": {"effective_coordination_number": 2.94, "oxygen_bond_angstrom": 2.506, "share_of_its_oxygens_on_Si": 0.47, "share_of_its_oxygens_on_Hf": 0.53}}, "Si_O_Si_bridges": 45, "oxygens_on_one_Si": 6, "O_O_bonds": 0}, "structure_from_the_learned_potentials": {"cell_angstrom": [10.5, 10.5, 29.0], "elements": "O Si O O O O O O O O O O O Si Si Si O O Si Si O O O O Si Si O Si Si O Si O Si O O O O Si O Si Si O O O Si O O O O O Si O O O O O O O Si O Si O Si O O Si Si Si Si O O O Hf O O Hf Hf O O O O O O O O O O O O Hf O O O Hf O Hf O O O O O O Hf O Hf O O Hf Hf Hf O O Hf O O O Hf Hf O O O O Hf O Hf Hf O Hf O Hf O Hf O O Hf Hf O O O Hf O O O Hf Tl O O La O Tl La Tl Tl O Tl O Tl O", "tags": "01100111000100001100110111110001100100111000001010010110000111100011001111121122222111212221111211212221112211212222112211212122112221122211121211111111111111", "positions_angstrom": [[9.02, 7.674, 5.956], [7.876, 10.322, 11.693], [3.183, 6.466, 10.814], [6.569, 7.898, 8.565], [5.704, 0.952, 7.607], [3.786, 0.046, 12.131], [5.306, 9.511, 14.158], [2.625, 1.869, 9.335], [7.184, 9.766, 6.018], [5.627, 4.313, 5.389], [6.888, 3.154, 7.274], [3.448, 3.355, 11.43], [9.786, 10.264, 5.915], [10.114, 6.482, 6.294], [3.222, 9.884, 6.236], [6.782, 3.162, 5.646], [8.775, 7.512, 10.075], [2.082, 5.861, 13.431], [4.653, 4.762, 6.655], [9.652, 3.538, 5.93], [5.807, 6.192, 10.372], [0.821, 6.619, 10.313], [3.261, 10.345, 7.788], [5.139, 2.81, 9.618], [8.407, 7.537, 13.152], [2.198, 6.106, 9.6], [2.089, 9.901, 10.131], [9.797, 6.42, 10.731], [9.175, 4.836, 8.552], [6.327, 1.685, 5.155], [5.993, 0.391, 6.083], [8.354, 9.035, 12.524], [2.351, 9.819, 11.754], [0.166, 2.249, 5.788], [3.303, 5.57, 6.231], [9.557, 6.608, 12.338], [5.41, 5.811, 7.621], [2.508, 6.942, 6.648], [9.846, 0.594, 14.345], [5.7, 6.998, 11.792], [7.901, 8.613, 9.249], [2.224, 7.022, 8.24], [3.272, 8.268, 6.155], [9.987, 6.098, 7.886], [8.67, 9.215, 6.446], [1.891, 0.118, 5.614], [7.572, 9.881, 10.175], [4.352, 3.371, 7.492], [7.044, 6.737, 12.66], [10.084, 5.055, 5.483], [0.534, 0.724, 6.318], [9.599, 4.852, 10.152], [1.067, 7.062, 5.936], [2.459, 8.332, 12.391], [8.511, 7.716, 14.72], [8.748, 9.251, 8.068], [8.274, 3.358, 5.074], [9.363, 3.619, 7.513], [5.638, 2.512, 8.08], [4.524, 6.531, 12.827], [5.203, 9.852, 12.603], [5.466, 8.588, 11.574], [3.395, 3.192, 9.85], [4.597, 10.316, 5.515], [0.81, 0.624, 7.947], [6.348, 6.304, 8.821], [10.364, 1.02, 12.886], [2.914, 6.753, 12.414], [2.168, 0.381, 8.837], [7.698, 5.417, 8.816], [9.057, 0.911, 11.837], [2.597, 4.54, 9.234], [0.106, 7.689, 18.351], [8.888, 8.939, 18.15], [7.228, 8.937, 20.296], [1.996, 0.796, 23.493], [1.948, 10.278, 19.758], [0.367, 3.504, 16.501], [3.745, 7.195, 23.925], [3.745, 10.002, 23.866], [7.244, 10.004, 23.873], [7.247, 1.946, 23.924], [3.746, 4.753, 23.871], [7.296, 0.892, 19.684], [7.215, 3.664, 20.257], [3.814, 8.914, 20.212], [8.986, 4.8, 21.917], [2.334, 3.922, 18.183], [8.994, 7.521, 22.11], [8.995, 0.799, 23.496], [5.494, 10.048, 21.912], [7.248, 6.166, 20.249], [8.795, 6.384, 18.293], [5.447, 10.273, 19.768], [0.144, 8.902, 20.209], [1.996, 6.047, 23.498], [0.455, 6.161, 19.592], [1.969, 8.712, 18.361], [8.985, 10.048, 21.911], [8.786, 3.576, 18.273], [7.244, 4.755, 23.879], [5.495, 4.799, 21.916], [5.497, 0.798, 23.497], [5.5, 3.575, 18.266], [5.553, 4.963, 19.777], [3.683, 0.924, 20.146], [3.745, 1.943, 23.923], [0.246, 3.384, 22.398], [0.255, 2.515, 18.174], [2.018, 4.941, 19.855], [1.993, 4.795, 21.915], [3.348, 6.786, 16.762], [3.748, 8.633, 22.395], [1.996, 2.269, 22.106], [5.496, 7.52, 22.112], [1.993, 10.044, 21.91], [3.889, 7.643, 18.423], [8.922, 4.915, 19.777], [0.243, 10.003, 23.863], [0.246, 7.195, 23.923], [9.326, 1.035, 17.89], [0.27, 0.932, 19.989], [0.246, 8.632, 22.393], [0.331, 2.556, 12.751], [7.246, 3.389, 22.4], [9.108, 10.362, 19.729], [7.247, 7.197, 23.926], [3.746, 3.384, 22.397], [0.244, 3.658, 20.1], [7.151, 2.257, 18.19], [0.247, 1.944, 23.922], [8.994, 6.049, 23.501], [5.498, 2.271, 22.111], [3.627, 6.158, 19.768], [7.224, 7.585, 18.818], [5.497, 6.048, 23.501], [8.996, 2.272, 22.109], [0.244, 4.753, 23.869], [5.235, 1.088, 18.188], [3.726, 2.353, 18.709], [3.794, 3.64, 20.311], [1.996, 7.518, 22.108], [0.371, 6.881, 16.595], [7.245, 8.638, 22.397], [8.786, 5.31, 16.047], [7.156, 1.49, 16.342], [1.108, 0.066, 12.439], [8.592, 10.265, 15.923], [2.035, 1.28, 18.185], [4.822, 1.048, 15.563], [1.816, 5.34, 15.914], [5.547, 7.223, 15.273], [2.45, 3.114, 13.521], [6.442, 0.413, 12.242], [8.901, 3.844, 12.999], [5.582, 8.895, 18.223], [5.678, 3.12, 12.174], [5.674, 6.395, 18.295]]}, "structure_after_r2SCAN": {"cell_angstrom": [10.5, 10.5, 29.0], "elements": "O Si O O O O O O O O O O O Si Si Si O O Si Si O O O O Si Si O Si Si O Si O Si O O O O Si O Si Si O O O Si O O O O O Si O O O O O O O Si O Si O Si O O Si Si Si Si O O O Hf O O Hf Hf O O O O O O O O O O O O Hf O O O Hf O Hf O O O O O O Hf O Hf O O Hf Hf Hf O O Hf O O O Hf Hf O O O O Hf O Hf Hf O Hf O Hf O Hf O O Hf Hf O O O Hf O O O Hf Tl O O La O Tl La Tl Tl O Tl O Tl O", "tags": "01100111000100001100110111110001100100111000001010010110000111100011001111121122222111212221111211212221112211212222112211212122112221122211121211111111111111", "positions_angstrom": [[9.02, 7.674, 5.956], [7.903, 10.268, 11.642], [3.228, 6.547, 10.739], [6.569, 7.898, 8.565], [5.704, 0.952, 7.607], [3.842, -0.016, 12.172], [5.495, 9.434, 14.132], [2.651, 1.864, 9.327], [7.184, 9.766, 6.018], [5.627, 4.313, 5.389], [6.888, 3.154, 7.274], [3.456, 3.35, 11.423], [9.786, 10.264, 5.915], [10.114, 6.482, 6.294], [3.222, 9.884, 6.236], [6.782, 3.162, 5.646], [8.812, 7.502, 10.049], [2.034, 5.754, 13.222], [4.653, 4.762, 6.655], [9.652, 3.538, 5.93], [5.796, 6.165, 10.349], [0.844, 6.57, 10.314], [3.261, 10.345, 7.788], [5.166, 2.806, 9.613], [8.376, 7.467, 13.114], [2.226, 6.089, 9.584], [2.091, 9.925, 10.154], [9.818, 6.408, 10.731], [9.175, 4.836, 8.552], [6.327, 1.685, 5.155], [5.993, 0.391, 6.083], [8.355, 8.955, 12.442], [2.382, 9.821, 11.776], [0.166, 2.249, 5.788], [3.303, 5.57, 6.231], [9.545, 6.55, 12.326], [5.41, 5.811, 7.621], [2.508, 6.942, 6.648], [9.692, 0.462, 14.242], [5.689, 6.973, 11.762], [7.907, 8.591, 9.239], [2.224, 7.022, 8.24], [3.272, 8.268, 6.155], [9.987, 6.098, 7.886], [8.67, 9.215, 6.446], [1.891, 0.118, 5.614], [7.541, 9.863, 10.133], [4.352, 3.371, 7.492], [7.033, 6.656, 12.601], [10.084, 5.055, 5.483], [0.534, 0.724, 6.318], [9.623, 4.83, 10.134], [1.067, 7.062, 5.936], [2.416, 8.317, 12.379], [8.422, 7.7, 14.667], [8.748, 9.251, 8.068], [8.274, 3.358, 5.074], [9.363, 3.619, 7.513], [5.638, 2.512, 8.08], [4.498, 6.513, 12.783], [5.292, 9.818, 12.595], [5.504, 8.566, 11.548], [3.46, 3.175, 9.849], [4.597, 10.316, 5.515], [0.81, 0.624, 7.947], [6.348, 6.304, 8.821], [10.324, 0.969, 12.875], [2.895, 6.741, 12.339], [2.168, 0.381, 8.837], [7.698, 5.417, 8.816], [9.145, 0.8, 11.688], [2.643, 4.533, 9.234], [-0.331, 7.464, 18.0], [8.482, 8.762, 17.758], [6.82, 8.727, 19.911], [1.578, 0.594, 23.112], [1.531, 10.071, 19.382], [-0.019, 3.307, 16.167], [3.327, 6.993, 23.543], [3.327, 9.8, 23.484], [6.826, 9.802, 23.492], [6.829, 1.744, 23.542], [3.328, 4.551, 23.489], [6.878, 0.692, 19.362], [6.794, 3.456, 19.854], [3.406, 8.721, 19.838], [8.568, 4.597, 21.536], [1.941, 3.729, 17.813], [8.577, 7.319, 21.728], [8.577, 0.597, 23.114], [5.076, 9.845, 21.53], [6.843, 5.964, 19.863], [8.394, 6.196, 17.902], [5.042, 10.077, 19.413], [-0.274, 8.699, 19.827], [1.578, 5.845, 23.116], [0.001, 5.96, 19.286], [1.557, 8.503, 17.996], [8.567, 9.846, 21.53], [8.357, 3.442, 17.863], [6.826, 4.553, 23.497], [5.077, 4.597, 21.535], [5.079, 0.596, 23.116], [5.061, 3.404, 17.884], [5.126, 4.766, 19.4], [3.256, 0.728, 19.774], [3.328, 1.741, 23.542], [-0.171, 3.182, 22.016], [-0.152, 2.291, 17.84], [1.583, 4.746, 19.486], [1.575, 4.593, 21.534], [3.121, 6.718, 16.284], [3.33, 8.431, 22.013], [1.579, 2.066, 21.724], [5.078, 7.318, 21.73], [1.575, 9.842, 21.529], [3.475, 7.492, 18.045], [8.516, 4.752, 19.395], [-0.174, 9.801, 23.482], [-0.171, 6.993, 23.542], [8.836, 0.894, 17.579], [-0.142, 0.726, 19.614], [-0.172, 8.43, 22.012], [0.155, 2.56, 12.778], [6.828, 3.187, 22.019], [8.684, 10.16, 19.364], [6.829, 6.995, 23.544], [3.329, 3.182, 22.016], [-0.174, 3.442, 19.703], [6.75, 2.079, 17.876], [-0.17, 1.742, 23.541], [8.576, 5.847, 23.119], [5.08, 2.069, 21.73], [3.156, 5.97, 19.33], [6.822, 7.382, 18.433], [5.079, 5.846, 23.12], [8.578, 2.07, 21.728], [-0.173, 4.551, 23.487], [4.851, 0.914, 17.868], [3.305, 2.162, 18.35], [3.368, 3.451, 19.937], [1.578, 7.316, 21.726], [0.125, 6.572, 16.345], [6.827, 8.436, 22.016], [8.538, 4.649, 15.655], [6.71, 1.4, 15.994], [1.205, 0.165, 12.492], [8.111, 10.081, 15.555], [1.612, 1.079, 17.815], [4.402, 0.767, 15.406], [1.584, 5.19, 15.589], [5.454, 6.936, 15.234], [2.333, 2.855, 13.404], [6.514, 0.4, 12.242], [8.588, 3.51, 12.275], [5.174, 8.721, 17.837], [5.402, 3.333, 12.781], [5.246, 6.213, 17.963]]}, "run_times": ["melt and quench of 2 cells with the learned potential PET-MAD, 64 runs (158 atoms): 2,806 to 4,915 s each on 4 vCPUs (AMD EPYC, Intel Xeon).", "r²SCAN relaxation, 125 runs (158 atoms): 82 to 870 s each on 16 vCPUs (AMD EPYC, Intel Xeon).", "HSE06 single point, 4 runs (158 atoms): 416 to 994 s each on 16 vCPUs (AMD EPYC, Intel Xeon)."]}